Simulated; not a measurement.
{"material": "amorphous SiO₂/largely crystalline HfO₂ with an oxide layer of 75% Sr and 25% Eu", "family": "dipole layers between amorphous silica and largely crystalline hafnia", "design": {"dopant": "Eu", "codopant": "Sr", "share": 75}, "added_cations_1e14_per_cm2": {"Eu": 1.81, "Sr": 5.44}, "method": "Learned potentials made this structure. NEP89 quenched the two films, and PET-MAD relaxed them, and then, with every mass set to 25 u, melted the middle of the stack at 5000 K, held it at 3200 K for 4.5 ps, cooled it to 1400 K in 9 ps and then to 100 K, and relaxed it. r²SCAN in VASP at 420 eV (PAW, Γ point, dipole correction) then relaxed it for up to 12 steps, towards 0.12 eV/Å. Atoms tagged 0 stayed where the potentials put them, and those tagged 2 moved as one body. A threshold shift is the vacuum step of a blank, which is the same stack with a layer of HfO₂, less this stack's. The learned potential is poor for open 4f shells, so it melted Y in place of Eu, and only the DFT relaxation tells the two apart. There Eu is trivalent, with its 4f electrons held in the core, so their levels are left out of the gap. Our DFT code has no PAW file of Eu, Gd or Yb with 4f in the core, so VASP calculated these cells. The undoped ones are our DFT code's.", "check_against_measurements": "This method missed its check: for six elements, differences between mean shifts were 0.32 V off, where 0.25 was allowed and predicting no change gives 0.44. That supports a large change's direction, and not its size. The other quantities are unchecked. No measured shift was compared for Eu. Measured with Sr alone, in other stacks: the most negative of five caps of unknown dose (Kirsch et al., Applied Physics Letters, 2008), whose shifts were 0.25 to 0.6 V in size (Sivasubramani et al., VLSI Symposium 2007).", "limits": "There is no silicon channel, gate metal or fixed charge, and the layer was put at the interface by hand. The potentials have no explicit long-range electrostatics. PET-MAD's energies favour large dipoles more than r²SCAN's do, so it probably exaggerates differences between layers. The slab's free faces can set its gap. The melt's height is fixed by an assumed volume for each oxide, which the added thickness mostly repeats.", "note": "This is one small glass. Its step scatters from glass to glass by 0.6 to 1.2 V, depending on the layer, so only the mean of many is a prediction. A state's shares are of its weight inside VASP's PAW spheres, and another division would give other shares.", "zero_of_the_shifts": "The blank only adds HfO₂ to HfO₂, which should shift nothing, yet its vacuum step lies 0.26 ± 0.05 V from that of the stack with no layer, for an unknown cause. So the zero of these shifts is unsure by about that much, and those from the blank were mostly more negative than the measured ones.", "threshold_shift_of_all_cells_V": {"mean": -1.008, "standard_error": 0.083, "cells": 128, "mean_from_the_stack_with_no_layer": -0.743}, "r2SCAN": {"vacuum_step_hafnia_less_silica_eV": 0.086, "slab_gap_eV": 4.129, "highest_filled_state_shares": {"O": 0.88, "Si": 0.0, "Hf": 0.06, "Eu": 0.01, "Sr": 0.05}, "lowest_empty_state_shares": {"O": 0.58, "Si": 0.23, "Hf": 0.0, "Eu": 0.03, "Sr": 0.15}, "threshold_shift_V": -1.863, "largest_force_left_eV_per_angstrom": 0.206, "dopants": {"Eu": {"effective_coordination_number": 4.63, "oxygen_bond_angstrom": 2.249, "share_of_its_oxygens_on_Si": 0.4, "share_of_its_oxygens_on_Hf": 0.5}, "Sr": {"effective_coordination_number": 4.84, "oxygen_bond_angstrom": 2.513, "share_of_its_oxygens_on_Si": 0.57, "share_of_its_oxygens_on_Hf": 0.43}}, "Si_O_Si_bridges": 43, "oxygens_on_one_Si": 10, "O_O_bonds": 0}, "structure_from_the_learned_potentials": {"cell_angstrom": [10.5, 10.5, 29.0], "elements": "O O Si O Si Si Si O O O O Si O O O O O O O Si O Si O Si O Si Si O O Si O Si O O O O O Si O O Si O Si Si O O Si O O O O Si Si O O O Si O Si O O O O O O O O Si O Si Si O O O O O Hf O O Hf Hf Hf O O Hf O O O O O Hf O O Hf Hf Hf Hf O O O O O Hf O Hf O O O Hf O O O O O O O Hf Hf Hf Hf Hf O Hf Hf O O O O O O Hf O O Hf O O O Hf O O Hf O O O Eu O Sr O O O Sr Eu Sr O O Sr O Sr O Sr O", "tags": "10101110010010010110101010010010010000111011101000000100111001110110001011212111111121122221121212111121122121122222111111212111111121111221111111111111111111111", "positions_angstrom": [[3.368, 1.302, 9.897], [4.858, 1.587, 7.549], [5.116, 7.044, 9.399], [4.294, 5.002, 6.628], [9.602, 3.488, 12.17], [3.53, 1.065, 11.541], [9.463, 6.742, 16.021], [9.667, 4.363, 6.032], [8.791, 8.791, 8.175], [2.234, 0.233, 12.065], [9.619, 6.216, 7.695], [8.195, 3.984, 6.653], [1.369, 6.821, 13.181], [8.882, 0.385, 5.081], [7.023, 5.058, 6.296], [9.213, 4.201, 10.728], [2.601, 3.229, 5.816], [4.891, 0.114, 11.518], [7.821, 2.057, 10.094], [2.325, 1.642, 5.917], [8.919, 8.632, 11.968], [7.65, 1.052, 5.926], [3.772, 8.24, 11.938], [9.894, 7.629, 8.432], [5.611, 8.48, 9.999], [5.708, 5.776, 6.884], [1.197, 8.036, 6.156], [0.605, 7.777, 19.593], [0.794, 8.129, 7.753], [0.125, 5.529, 6.601], [6.61, 4.209, 10.428], [8.999, 10.402, 8.181], [2.305, 1.253, 7.52], [7.854, 6.456, 15.796], [0.942, 1.291, 5.174], [7.701, 0.554, 7.478], [5.988, 5.991, 8.472], [3.509, 1.893, 8.427], [7.875, 0.428, 12.006], [5.947, 5.248, 12.88], [0.197, 5.792, 13.456], [0.524, 9.231, 5.303], [7.796, 9.515, 12.763], [5.088, 9.016, 11.487], [10.0, 1.955, 11.67], [8.339, 3.732, 8.249], [8.911, 7.135, 11.345], [3.242, 3.494, 8.436], [4.696, 9.592, 6.993], [5.389, 7.23, 6.223], [7.774, 2.646, 5.874], [4.857, 0.524, 6.291], [4.173, 8.086, 6.9], [0.424, 4.207, 12.893], [3.883, 7.493, 8.394], [3.593, 0.827, 5.308], [7.978, 3.63, 9.818], [10.182, 5.542, 15.018], [6.248, 5.499, 11.353], [1.544, 5.079, 7.261], [6.196, 0.616, 5.393], [8.451, 3.417, 13.266], [3.823, 2.367, 12.405], [9.982, 7.342, 10.056], [0.556, 6.672, 5.535], [9.435, 0.164, 9.739], [9.425, 6.208, 12.535], [10.387, 0.167, 5.661], [2.803, 8.039, 6.04], [2.924, 4.26, 7.031], [8.828, 1.117, 10.911], [10.269, 0.291, 7.271], [8.624, 0.97, 21.137], [0.691, 0.899, 19.862], [6.231, 4.403, 22.096], [7.25, 2.384, 15.586], [1.956, 6.15, 23.072], [5.171, 6.145, 20.665], [9.771, 6.434, 17.62], [1.891, 6.151, 19.305], [6.684, 5.966, 17.498], [3.721, 0.859, 17.071], [5.623, 7.655, 18.244], [8.665, 7.822, 21.078], [9.641, 0.901, 22.85], [7.899, 8.557, 17.351], [2.412, 2.674, 17.421], [6.229, 0.903, 22.103], [8.427, 2.651, 23.197], [3.286, 7.901, 23.034], [7.119, 6.156, 21.477], [5.014, 9.62, 16.696], [7.79, 6.148, 19.354], [1.956, 9.647, 23.076], [4.21, 7.896, 21.156], [7.12, 2.652, 21.478], [1.647, 2.686, 19.255], [8.425, 6.145, 23.193], [2.584, 6.116, 17.425], [7.745, 2.69, 19.459], [10.26, 1.387, 15.258], [3.218, 4.269, 15.046], [9.643, 4.401, 22.838], [3.176, 7.917, 19.326], [6.6, 2.521, 17.477], [3.282, 0.899, 23.024], [0.205, 2.643, 22.134], [3.154, 4.377, 19.33], [7.12, 9.653, 21.481], [8.628, 4.42, 21.092], [0.572, 4.62, 19.55], [8.425, 9.647, 23.203], [0.204, 6.149, 22.137], [0.203, 9.647, 22.146], [6.229, 7.903, 22.104], [0.916, 4.396, 23.91], [4.206, 4.384, 21.154], [4.15, 0.912, 21.074], [6.349, 9.635, 18.224], [9.102, 4.343, 19.057], [3.766, 4.307, 16.917], [5.151, 2.647, 20.676], [9.642, 7.901, 22.846], [9.148, 7.987, 18.98], [3.284, 4.403, 23.022], [3.614, 7.888, 15.174], [3.085, 0.838, 19.222], [2.726, 9.634, 21.195], [2.41, 9.468, 17.39], [5.654, 4.316, 18.038], [3.809, 7.803, 17.152], [5.263, 9.628, 20.399], [0.916, 0.901, 23.919], [9.237, 0.969, 19.179], [8.121, 4.222, 17.296], [10.122, 8.136, 15.541], [2.719, 6.18, 21.21], [1.955, 2.648, 23.07], [0.915, 7.896, 23.918], [7.886, 9.653, 19.64], [1.657, 9.629, 19.248], [5.046, 6.078, 16.31], [10.141, 2.646, 18.392], [2.664, 2.619, 21.178], [9.202, 10.143, 16.07], [7.459, 6.58, 10.944], [1.745, 8.781, 10.878], [5.545, 1.0, 18.36], [4.802, 2.524, 16.429], [7.922, 9.638, 14.329], [3.656, 6.085, 13.553], [9.142, 3.21, 15.411], [5.856, 2.874, 13.711], [7.972, 0.767, 17.555], [4.854, 6.103, 10.693], [1.99, 2.351, 14.129], [10.156, 9.751, 18.291], [1.857, 9.225, 14.586], [3.026, 0.647, 15.283], [6.128, 8.067, 14.958], [6.349, 8.757, 12.531]]}, "structure_after_r2SCAN": {"cell_angstrom": [10.5, 10.5, 29.0], "elements": "O O Si O Si Si Si O O O O Si O O O O O O O Si O Si O Si O Si Si O O Si O Si O O O O O Si O O Si O Si Si O O Si O O O O Si Si O O O Si O Si O O O O O O O O Si O Si Si O O O O O Hf O O Hf Hf Hf O O Hf O O O O O Hf O O Hf Hf Hf Hf O O O O O Hf O Hf O O O Hf O O O O O O O Hf Hf Hf Hf Hf O Hf Hf O O O O O O Hf O O Hf O O O Hf O O Hf O O O Eu O Sr O O O Sr Eu Sr O O Sr O Sr O Sr O", "tags": "10101110010010010110101010010010010000111011101000000100111001110110001011212111111121122221121212111121122121122222111111212111111121111221111111111111111111111", "positions_angstrom": [[3.443, 1.318, 9.901], [4.858, 1.587, 7.549], [5.137, 7.046, 9.406], [4.294, 5.002, 6.628], [9.984, 3.524, 11.929], [3.782, 1.105, 11.52], [10.236, 6.551, 15.839], [9.667, 4.363, 6.032], [8.791, 8.791, 8.175], [2.561, 0.248, 12.166], [9.619, 6.216, 7.695], [8.195, 3.984, 6.653], [1.724, 6.836, 12.762], [8.882, 0.385, 5.081], [7.023, 5.058, 6.296], [9.41, 4.266, 10.569], [2.601, 3.229, 5.816], [5.138, 0.159, 11.391], [7.924, 2.097, 10.194], [2.325, 1.642, 5.917], [9.175, 8.665, 11.874], [7.65, 1.052, 5.926], [4.056, 8.298, 12.054], [9.894, 7.629, 8.432], [5.7, 8.469, 9.952], [5.708, 5.776, 6.884], [1.197, 8.036, 6.156], [1.496, 7.458, 19.416], [0.794, 8.129, 7.753], [0.125, 5.529, 6.601], [6.752, 4.269, 10.442], [8.999, 10.402, 8.181], [2.305, 1.253, 7.52], [8.648, 6.127, 15.643], [0.942, 1.291, 5.174], [7.701, 0.554, 7.478], [5.988, 5.991, 8.472], [3.509, 1.893, 8.427], [8.264, 0.513, 12.163], [6.279, 5.374, 12.912], [0.599, 5.788, 13.155], [0.524, 9.231, 5.303], [8.095, 9.528, 12.748], [5.319, 9.069, 11.467], [10.331, 2.004, 11.387], [8.339, 3.732, 8.249], [9.112, 7.15, 11.314], [3.242, 3.494, 8.436], [4.696, 9.592, 6.993], [5.389, 7.23, 6.223], [7.774, 2.646, 5.874], [4.857, 0.524, 6.291], [4.173, 8.086, 6.9], [0.848, 4.274, 12.479], [3.883, 7.493, 8.394], [3.593, 0.827, 5.308], [8.091, 3.65, 9.827], [10.942, 5.416, 14.749], [6.441, 5.563, 11.349], [1.544, 5.079, 7.261], [6.196, 0.616, 5.393], [8.916, 3.435, 13.102], [4.155, 2.422, 12.338], [10.123, 7.312, 10.015], [0.556, 6.672, 5.535], [9.447, 0.154, 9.716], [9.678, 6.246, 12.512], [10.387, 0.167, 5.661], [2.803, 8.039, 6.04], [2.924, 4.26, 7.031], [9.023, 1.169, 10.902], [10.269, 0.291, 7.271], [9.507, 0.633, 20.943], [1.578, 0.562, 19.701], [7.123, 4.068, 21.891], [7.982, 2.078, 15.452], [2.848, 5.814, 22.867], [6.066, 5.807, 20.48], [10.637, 6.204, 17.392], [2.748, 5.841, 19.163], [7.559, 5.686, 17.406], [4.621, 0.53, 16.963], [6.504, 7.341, 18.164], [9.552, 7.503, 20.886], [10.533, 0.565, 22.645], [8.772, 8.196, 17.214], [3.229, 2.34, 17.254], [7.122, 0.567, 21.898], [9.319, 2.315, 22.992], [4.178, 7.566, 22.829], [8.011, 5.82, 21.272], [5.829, 9.247, 16.574], [8.699, 5.808, 19.198], [2.848, 9.311, 22.871], [5.112, 7.561, 20.961], [8.012, 2.316, 21.273], [2.509, 2.349, 19.093], [9.317, 5.809, 22.988], [3.425, 5.806, 17.297], [8.615, 2.362, 19.283], [10.963, 1.215, 15.029], [4.117, 3.994, 15.015], [10.535, 4.066, 22.632], [4.05, 7.604, 19.126], [7.458, 2.205, 17.376], [4.174, 0.563, 22.818], [1.097, 2.307, 21.929], [4.037, 4.04, 19.12], [8.012, 9.317, 21.276], [9.519, 4.071, 20.905], [1.442, 4.314, 19.346], [9.317, 9.311, 22.998], [1.096, 5.813, 21.932], [1.096, 9.311, 21.94], [7.121, 7.567, 21.899], [1.808, 4.06, 23.705], [5.11, 4.046, 20.968], [5.046, 0.58, 20.895], [7.221, 9.274, 18.044], [9.981, 3.984, 18.898], [4.637, 4.034, 16.929], [6.044, 2.309, 20.485], [10.534, 7.566, 22.641], [10.046, 7.688, 18.803], [4.176, 4.067, 22.817], [4.327, 7.484, 15.053], [3.964, 0.527, 19.047], [3.624, 9.302, 21.0], [3.267, 9.209, 17.205], [6.547, 4.028, 17.954], [4.676, 7.486, 17.028], [6.15, 9.302, 20.216], [1.808, 0.566, 23.714], [10.125, 0.616, 19.005], [8.978, 3.919, 17.161], [10.85, 7.942, 15.291], [3.629, 5.841, 21.015], [2.847, 2.312, 22.865], [1.807, 7.56, 23.712], [8.762, 9.325, 19.45], [2.533, 9.313, 19.073], [5.888, 5.789, 16.283], [11.015, 2.303, 18.275], [3.563, 2.297, 20.984], [9.872, 9.938, 15.795], [7.64, 6.638, 10.929], [1.886, 8.703, 11.114], [6.404, 0.648, 18.182], [5.642, 2.269, 16.408], [8.305, 9.376, 14.298], [3.891, 5.774, 13.429], [9.806, 3.072, 15.158], [6.158, 2.746, 13.882], [8.8, 0.465, 17.435], [4.99, 6.118, 10.741], [2.662, 2.165, 14.319], [11.031, 9.428, 18.138], [2.75, 9.092, 14.525], [4.03, 0.482, 15.1], [6.792, 7.357, 14.556], [6.642, 8.848, 12.425]]}, "run_times": ["melt and quench of 2 cells with the learned potential PET-MAD, 64 runs (161 atoms): 1,931 to 5,747 s each on 4 vCPUs (AMD EPYC, Intel Xeon).", "r²SCAN relaxation in VASP, 128 runs (161 atoms): 1,063 to 5,224 s each on 16 vCPUs (AMD EPYC, Intel Xeon).", "HSE06 single point in VASP, 4 runs (161 atoms): 1,303 to 2,457 s each on 16 vCPUs (AMD EPYC, Intel Xeon)."]}